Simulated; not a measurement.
{"fragment": "Sc(cyclo[CCHCHCHCH])Cp2", "formula": "ScC15H14", "abbreviations": {"Cp": "cyclopentadienyl, C5H5"}, "face": "Al₃Sc(111)", "about": "Part of a network of reactions for the thermal atomic layer deposition of Al3Sc on itself. The slab was cut from the crystal at rev-vdW-DF2's lattice (a = 4.094 Å), and is 7.3 Å thick, with its lowest 50% of atoms held and Al and Sc outermost. In rev-vdW-DF2 it had the lowest surface energy of 9 endings of 5 low-index faces that aren't polar, each in its smallest cell, at chemical potentials midway between those of the film's equilibria with its two neighbouring solids. In rev-vdW-DF2's tests of this slab with Cl, CO and an adatom, a finer k-mesh than the energies' moved an energy of adsorption by up to 0.03 eV (2.3%), a wider cell (where the site was the same) by 0.04 eV (2.8%), and more held layers by 0.11 eV (7.6%), where the percentages are of those energies' mean size.", "method": "Plane-wave PAW DFT. rev-vdW-DF2 made the structures and vibrations, from starts that learned potentials proposed, and r²SCAN+rVV10, optB88-vdW and RPBE are single points on those structures. optB88-vdW is close kin to rev-vdW-DF2, so their agreement shows little, and RPBE has no dispersion, so it binds large fragments too weakly. A star marks what is adsorbed. Each fragment is alone in its cell on a clean face, where a film that grows is crowded and rough. Energies are electronic, with no zero-point energy unless they say so. The slab is Al84Sc28, with its lowest 56 atoms held, in a cell of 2.03 nm² by 27.5 Å, with a dipole correction. Its k-mesh is 2×2 shifted for structures and 2×2 shifted for energies, which are extrapolated from a Gaussian smearing of 0.2 eV. Each energy had a search for lower electronic states. rev-vdW-DF2's also tested for a magnet, and the other methods have spin only where it found one. Free molecules and solids were relaxed in rev-vdW-DF2 too, in cells and meshes of their own, and each method has one cutoff for them and the slab. Atoms count as bonded within 1.22 times the sum of their covalent radii plus 0.1 Å, and hollows of different stacking aren't told apart. Wavenumbers are with the slab held still, so by the reduced mass the stretch of a bond to one of its atoms is too low, by up to about half where that atom is much the lighter.", "search": "The learned potential PET-MAD relaxed 112 starts, which were made by docking it at random sites. It then tried 96 changes to the lowest. Another learned potential relaxed 144 more starts. DFT relaxed 4 of the proposed structures.", "known_errors": ["Against 9 binding energies of H, O and small molecules on Ru, Rh and Ir, derived from measurements, the mean absolute error was 0.33 eV (29% of the mean size) in rev-vdW-DF2, 0.49 (43%) in r²SCAN+rVV10, 0.33 (29%) in optB88-vdW and 0.29 (25%) in RPBE. In rev-vdW-DF2, all of them were too strong. RPBE's error is mostly that of NH₃ and two alkanes, which it binds too weakly or not at all. In rev-vdW-DF2, 7 differences between them of over 0.2 eV (0.61 on average) were 25% off, and 100% had the right sign. So rev-vdW-DF2 missed our pass mark (0.2 eV and 25%, with differences under 50% off and 85% right in sign). Trends between faces are barely tested. No measured case had a halogen, a precursor or a large ligand, or was on Mo or a compound.", "In all 26 whole reactions that were checked against tabulated enthalpies (of metal halides, carbonyls and RuO₄), all four methods put the way from the gaseous precursor to the film too far uphill, by a mean 1.6 to 1.9 eV a molecule (47% to 57% of the mean size). Their spread doesn't show this error, and how it's shared among the steps is unknown.", "A random 75 early fragments were searched again, about three times as hard and from another seed. In rev-vdW-DF2 that found a state over 0.1 eV lower (3% of a mean formation energy) in 6 of them, by at most 0.8 eV. The larger ones among them had had about 50 to 65 starts on PET-MAD, where later ones have 112."], "first_starts_that_became_something_else_on_PET-MAD": {"Sc([CH]1[CH][CH][C]([CH]2[CH][CH][CH][CH]2)[CH]1)(Cp)*": 17, "ScCp2* + cyclo[CCHCHCHCH]*": 3, "Sc(cyclo[CCHCHCHCH])(Cp)* + (Cp)*": 2, "Sc(cyclo[CCHCHCHCH])2(Cp)* + H*": 1, "others": 1}, "formation_energy_eV": {"reaction": "Sc(solid) + 15 CH4(g) → Sc(cyclo[CCHCHCHCH])Cp2* + 23 H2(g)", "rev-vdW-DF2": 12.67, "r²SCAN+rVV10": 14.73, "optB88-vdW": 12.49, "RPBE": 17.14, "range": "4.65 eV, 33% of their mean size (2.24 eV without RPBE)", "signs": "agree"}, "in_rev-vdW-DF2": {"bonded": "Sc to 3 Al and 1 Sc; C to 1 Sc (×9); C to 1 Al and 1 Sc", "bonds_to_the_slab_Å": {"Sc1–Al(s)": [2.77, 2.85, 3.39], "Sc1–Sc(s)": [3.57], "C12–Sc(s)": [2.52], "C14–Sc(s)": [2.53], "C16–Sc(s)": [2.55], "C18–Sc(s)": [2.56], "C20–Sc(s)": [2.52], "C22–Al(s)": [2.2], "C22–Sc(s)": [2.44], "C23–Sc(s)": [2.45], "C25–Sc(s)": [2.56], "C27–Sc(s)": [2.58], "C29–Sc(s)": [2.51]}, "own_bonds_Å": {"Sc1–C2": 2.46, "Sc1–C4": 2.46, "C2–C4": 1.42, "Sc1–C6": 2.47, "C4–C6": 1.42, "Sc1–C8": 2.48, "C6–C8": 1.41, "Sc1–C10": 2.46, "C2–C10": 1.43, "C8–C10": 1.42, "C12–C14": 1.41, "Sc1–C16": 2.8, "C14–C16": 1.43, "Sc1–H17": 2.27, "C16–C18": 1.43, "C12–C20": 1.42, "C18–C20": 1.41, "Sc1–C22": 2.27, "C22–C23": 1.47, "C23–C25": 1.42, "C25–C27": 1.41, "C22–C29": 1.45, "C27–C29": 1.42}, "bader_charge_e": -1.25, "bader_charges_e": {"Sc1": 1.51, "C2": -0.15, "C4": -0.16, "C6": -0.15, "C8": -0.12, "C10": -0.23, "C12": -0.15, "C14": -0.14, "C16": -0.24, "C18": -0.15, "C20": -0.15, "C22": -0.83, "C23": -0.27, "C25": -0.12, "C27": -0.13, "C29": -0.22}, "work_function_eV": {"clean": 4.43, "with_it": 3.85}, "d_band_centre_of_the_bonded_atoms_when_clean_eV": 1.96, "largest_move_of_a_slab_atom_Å": 0.87, "wavenumbers_cm-1": "54 57 67 77 82 88 101 116 117 130 165 200 206 224 245 253 279 284 297 324 352 582 586 592 595 599 602 734 742 760 768 769 773 778 802 811 818 820 821 827 832 839 859 862 864 876 944 964 969 988 1005 1015 1015 1034 1045 1048 1052 1056 1074 1110 1116 1132 1228 1237 1253 1309 1340 1343 1352 1359 1372 1394 1406 1414 1415 1417 2907 2982 3034 3046 3114 3115 3118 3121 3126 3132 3132 3136 3141 3144", "poses_and_their_eV_above_it_on_the_structures_mesh": [["Sc to 3 Al and 1 Sc; C to 1 Sc (×9); C to 1 Al and 1 Sc", 0.0], ["Sc to 2 Al and 1 Sc; C to 1 Sc (×9); C to 1 Al and 1 Sc", 0.05], ["Sc to 2 Al; H to 1 Sc; C to 1 Al and 1 Sc; C to 1 Sc (×4)", 0.18]], "structure_Å": "Sc1 0.00 0.00 2.23; C2 0.51 2.11 3.39; H3 -0.02 3.02 3.13; C4 0.14 1.17 4.39; H5 -0.75 1.23 5.02; C6 1.12 0.15 4.42; H7 1.12 -0.73 5.07; C8 2.11 0.46 3.45; H9 3.00 -0.13 3.23; C10 1.72 1.66 2.80; H11 2.38 2.27 2.16; C12 -4.93 -0.24 2.75; H13 -5.97 -0.54 2.68; C14 -3.82 -1.11 2.92; H15 -3.87 -2.19 3.00; C16 -2.66 -0.30 3.07; H17 -1.73 -0.70 3.52; C18 -3.05 1.07 2.99; H19 -2.40 1.93 3.11; C20 -4.44 1.10 2.77; H21 -5.05 2.00 2.71; C22 0.96 -2.01 1.77; C23 -0.17 -2.88 2.10; H24 -1.23 -2.60 2.10; C25 0.31 -4.13 2.56; H26 -0.31 -4.96 2.91; C27 1.72 -4.10 2.52; H28 2.38 -4.90 2.85; C29 2.12 -2.82 2.07; H30 3.14 -2.43 2.13; Sc(s) 1.94 1.88 -0.11; Al(s) 1.40 -0.90 -0.08; Al(s) -1.44 -1.78 -0.27; Al(s) -0.81 1.01 -0.22; Sc(s) -3.50 0.03 0.68; Sc(s) 0.91 -3.78 0.10"}, "notes_on_the_results": {"doubts": ["It moves an atom of the slab by 0.87 Å, so it doesn't simply lie on the face as that was cut.", "It has a ring that lies on the slab, and holds its Sc by only one carbon, so it's well on the way to splitting."]}, "run_times": ["a search for a fragment's poses with the learned potential PET-MAD (142 atoms): 2,624 s on 16 vCPUs (AMD EPYC).", "relaxations with a learned potential, and not DFT (142 atoms): 50 s on one shared H100.", "rev-vdW-DF2 relaxation of a slab, 5 runs (112 to 142 atoms): 53 to 763 s each on 16 vCPUs (AMD EPYC).", "rev-vdW-DF2 single point on a slab, with a search for lower electronic states, 4 runs (112 to 142 atoms): 47 to 405 s each on 16 vCPUs (AMD EPYC).", "r²SCAN+rVV10 single point on a slab, with a search for lower electronic states, 2 runs (112 to 142 atoms): 153 to 208 s each on 16 vCPUs (AMD EPYC).", "optB88-vdW single point on a slab, with a search for lower electronic states, 2 runs (112 to 142 atoms): 37 to 76 s each on 16 vCPUs (AMD EPYC).", "RPBE single point on a slab, with a search for lower electronic states, 2 runs (112 to 142 atoms): 34 to 37 s each on 16 vCPUs (AMD EPYC).", "rev-vdW-DF2 force constants of an adsorbate by finite differences in the DFT code, 5 runs (142 atoms): 848 to 1,395 s each on 16 vCPUs (AMD EPYC)."]}